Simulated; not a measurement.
{"formula": "Y2RhPd3Ga4", "space_group": "P-4m2", "property": "relaxed structure and formation energy", "method": {"name": "r²SCAN", "program": "dft", "known_error": "On alloys and other crystals with few anions or none in our tests, it missed measured formation enthalpies by 0.05 eV per atom and volumes by 1.5% on average. Its competing phases and elements may have used any of our builds. Put on one zero, their energies agreed within 0.13 meV per atom in nine of ten, but about one magnetic run in fifty ended in another state."}, "notes": ["A learned potential took the relaxation's first steps, and DFT finished it. No distortion of lower symmetry was looked for, except any that an order of spins or orbitals brings, so the crystal may be unstable against one.", "The hull is built from a list of measured and predicted phases of these elements, in the same method. Most of those were relaxed by a learned potential and then loosely by DFT, which in a few left the potential's cell as it was.", "In our tests the cohesive energies of 22 transition metals missed by 0.4 eV per atom on average, and a compound carries its elements' errors in proportion.", "The states at the Fermi level are averaged over about 0.1 eV.", "A label such as Pd1 counts that element's sites, in the structure's order.", "The formation energy is relative to hcp Y (ferromagnetic in r²SCAN, unlike the real metal; the moments lower that metal by about 40 meV per Y atom), fcc Rh, fcc Pd (ferromagnetic in r²SCAN, unlike the real metal; the moments lower that metal by about 10 meV per Pd atom) and α-Ga.", "Our list of phases has no other structure of this formula, so none was compared."], "structure": {"cell": {"a": 4.178, "c": 10.373}, "sites": [["Y", "2g", 0, 0.5, 0.2471], ["Rh", "1a", 0, 0, 0], ["Pd", "1b", 0.5, 0.5, 0], ["Pd", "2g", 0, 0.5, 0.6362], ["Ga", "1c", 0.5, 0.5, 0.5], ["Ga", "1d", 0, 0, 0.5], ["Ga", "2g", 0, 0.5, 0.8716]], "relaxed_in": "r²SCAN", "before_relaxation": {"source": "a calculated one from the Alexandria database", "space_group": "P-4m2", "cell": {"a": 4.184, "c": 10.603}, "sites": [["Y", "2g", 0, 0.5, 0.2442], ["Rh", "1a", 0, 0, 0], ["Pd", "1b", 0.5, 0.5, 0], ["Pd", "2g", 0, 0.5, 0.6378], ["Ga", "1c", 0.5, 0.5, 0.5], ["Ga", "1d", 0, 0, 0.5], ["Ga", "2g", 0, 0.5, 0.8707]]}}, "values": {"formation_energy_eV_per_atom": -0.851, "energy_above_hull_meV_per_atom": 19, "cohesive_energy_eV_per_atom": 4.59, "band_gap_eV": 0.0, "states_at_fermi_level_per_eV_per_atom": 0.57, "unenhanced_sommerfeld_coefficient_mJ_per_K2_per_mol_of_atoms": 1.33, "density_g_per_cm3": 8.06, "volume_Å3_per_atom": 18.11, "magnetic_order": "none", "dimensions_of_bonding": 3, "is_polar": false, "nearest_neighbours_Å": {"Pd–Ga": 2.44, "Rh–Ga": 2.48, "Y–Pd": 3.19}, "neighbours": {"Y": "6 Pd (4 at 3.19 and 2 at 3.31 Å), 8 Ga (4 at 3.20 and 4 at 3.35 Å) and 2 Rh at 3.31 Å", "Rh": "4 Ga at 2.48 Å, 4 Pd at 2.95 Å and 4 Y at 3.31 Å [distorted cuboctahedron]", "Pd1": "4 Ga at 2.48 Å, 4 Rh at 2.95 Å and 4 Y at 3.31 Å [distorted cuboctahedron]", "Pd2": "5 Ga (1 at 2.44 and 4 at 2.52 Å) and 4 Y at 3.19 Å", "Ga1 and Ga2": "4 Pd at 2.52 Å, 4 Ga at 2.95 Å and 4 Y at 3.35 Å [distorted cuboctahedron]", "Ga3": "3 Pd (1 at 2.44 and 2 at 2.48 Å), 2 Rh at 2.48 Å and 4 Y at 3.20 Å"}, "lowest_mixture_of_other_formulas": [{"formula": "Y2Rh3Ga5", "space_group": "Ibam", "share_of_atoms": 0.333, "formation_energy_eV_per_atom": -0.876, "structure_is_from": "OQMD"}, {"formula": "Y2Pd4Ga3", "space_group": "Cmce", "share_of_atoms": 0.3, "formation_energy_eV_per_atom": -0.884, "structure_is_from": "Alexandria"}, {"formula": "YPd3Ga2", "space_group": "P6_3/mmc", "share_of_atoms": 0.3, "formation_energy_eV_per_atom": -0.853, "structure_is_from": "Alexandria"}, {"formula": "YPdGa2", "space_group": "Cmcm", "share_of_atoms": 0.067, "formation_energy_eV_per_atom": -0.857, "structure_is_from": "the Materials Project"}], "energy_above_that_mixture_meV_per_atom": 19}, "notes_on_the_results": {"notes": ["No lower state came from starting with parallel or opposed spins."]}, "run_times": {"relaxation_and_ground_state": ["The learned potential PET-MAD, first guess at the structure, which DFT may not use (10 atoms): 15 s on 4 vCPUs (AMD EPYC).", "r²SCAN single point, 8 runs (10 atoms): from 11 s (196 k-points, light settings) to 28 s (486 k-points) on 4 vCPUs (AMD EPYC), summing to 2.6 min.", "r²SCAN single point, 4 runs (20 atoms, spin-polarised, light settings): from 18 s (98 k-points) to 29 s (108 k-points) on 16 vCPUs (AMD EPYC), summing to 88 s.", "r²SCAN relaxation (10 atoms, 200 k-points, 6 steps): 33 s on 4 vCPUs (AMD EPYC).", "r²SCAN single point with band energies (10 atoms, 256 k-points, bands at 126 k-points): 15 s on 16 vCPUs (AMD EPYC).", "Together these used 41 vCPU-minutes."]}}